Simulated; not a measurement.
{"formula": "NdSmO2(O2)", "space_group": "Cm", "property": "band gap", "method": {"name": "HSE06, without phonons or spin–orbit coupling", "program": "our DFT code", "known_error": "In our tests on crystals other than halides to which it gave 4 to 6 eV, HSE06 missed 14 measured band gaps by 0.4 eV on average, nearly always too narrow, and 28 edges of absorption by as much, either way."}, "notes": ["HSE06's band edges were sought on its k-mesh, at points where the ground state's bands lie at or near their edges, and where its own levels pointed to a narrower gap. So a place that symmetry doesn't fix is usually taken from those bands, and is only rough.", "Real 4f levels can lie within the gap, and absorb light below it.", "Coordinates of k are in the reciprocal axes of the conventional cell.", "The remaining notes are on the crystal's structure and ground state.", "Nd and Sm are calculated as trivalent, with their 4f electrons held in the core, so those moments and levels are left out. Their PAW files are pslibrary's, regenerated with an added f projector that was set by agreement with VASP.", "Sm's empty 4f level may really lie below the conduction band, and narrow the gap."], "structure": {"cell": {"a": 6.673, "b": 3.996, "c": 6.461, "beta": 97.97}, "sites": [["Nd", "2a", 0, 0, 0], ["Sm", "2a", 0.3964, 0, 0.4618], ["O", "2a", 0.0472, 0, 0.3773], ["O", "2a", 0.3512, 0, 0.0933], ["O", "2a", 0.62, 0, 0.7984], ["O", "2a", 0.7773, 0, 0.656]], "relaxed_in": "r²SCAN", "starting_structure": "a calculated one from the Alexandria database"}, "values": {"band_gap_eV": 5.33, "gap_type": "indirect", "valence_top_at": "zone-boundary point k = (0.5, 0.5, −0.5)", "conduction_bottom_at": "near k = (0.99, 0.32, −0.52)", "least_direct_gap_eV": 5.55, "least_direct_gap_at": "near k = (0.99, 0.32, −0.52)"}, "ground_state": {"method": "r²SCAN", "program": "our DFT code", "energy_above_hull_meV_per_atom": 2, "band_gap_eV": 4.1, "magnetic_order_without_4f_moments": "none"}, "run_times": {"this_property": ["Our DFT code, HSE06 single point with band energies (6 atoms, 64 k-points, bands at 10 k-points): 60 s on 16 vCPUs (Intel Xeon)."]}}